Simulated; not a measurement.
{"formula": "SrAg2SnSe4", "space_group": "I222", "property": "effective masses", "method": {"name": "r²SCAN+rVV10 without spin–orbit coupling or phonons, as the bare bands' conductivity masses, averaged over each edge's carriers at 300 K", "program": "The DFT code and BoltzTraP2 26.3.1"}, "notes": ["A carrier's mass is the harmonic mean over directions.", "The distance to the next band is the least at one k-point, among the states within 0.1 eV of the edge.", "Coordinates of k are in the reciprocal axes of the conventional cell.", "The remaining notes are on the crystal's structure and ground state.", "r²SCAN+rVV10 puts Cu's and Ag's filled d levels too high, so such a compound's gap is typically 0.6 to 1.1 eV too narrow, and can close."], "caution": "Some of these results are doubtful; see the notes after them.", "values": {"electron_mass_mₑ": 0.27, "electron_masses_by_direction_mₑ": {"along a": 0.18, "along b": 0.3, "along c": 0.44}, "electron_density_of_states_mass_mₑ": 0.27, "effective_density_of_conduction_states_at_300_K_per_cm3": 3.6e+18, "conduction_bottom_at": "Γ", "distance_to_the_next_conduction_band_eV": 1.35, "hole_mass_mₑ": 0.35, "hole_masses_by_direction_mₑ": {"along b": 0.25, "along a": 0.29, "along c": 0.87}, "hole_density_of_states_mass_mₑ": 0.38, "effective_density_of_valence_states_at_300_K_per_cm3": 5.9e+18, "valence_top_at": "zone-boundary point k = (0, 0, 1)", "distance_to_the_next_valence_band_eV": 1.84}, "structure": {"cell": {"a": 7.175, "b": 7.374, "c": 8.004}, "sites": [["Ag", "4i", 0, 0, 0.316], ["Sr", "2b", 0.5, 0, 0], ["Sn", "2d", 0, 0.5, 0], ["Se", "8k", 0.2046, 0.2999, 0.1806]], "relaxed_in": "r²SCAN+rVV10", "starting_structure": "a calculated one, made by putting other elements into a structure from the Materials Project or the Crystallography Open Database and relaxing it with the learned potential PET-OMat"}, "ground_state": {"method": "r²SCAN+rVV10", "program": "dft", "energy_above_hull_meV_per_atom": 10, "magnetic_order": "none"}, "notes_on_the_results": {"notes": ["The gap of these bands, 0.16 eV, is well under HSE06's with spin–orbit coupling, 0.61, so a light band's mass is probably too light."], "on_the_method": {"known_error": "These bands' gap is far from HSE06's, which our tests don't cover, and a light band's mass can then be off by a factor of two or more."}}, "run_times": {"this_property": ["r²SCAN+rVV10 single point with band energies (8 atoms, 108 k-points, bands at 51 k-points): 25 s on 4 vCPUs (AMD EPYC).", "r²SCAN+rVV10 single point with band energies, 5 runs (8 atoms, 108 k-points): from 14 s (bands at 183 k-points) to 20 s (bands at 320 k-points) on 16 vCPUs (AMD EPYC), summing to 92 s.", "BoltzTraP2, band interpolation and Boltzmann transport (8 atoms, 2 bands, 586 irreducible k-points): 15 s on 4 vCPUs (Intel Xeon).", "Together these used 27 vCPU-minutes."]}}